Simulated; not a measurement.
{"formula": "CaFeN3", "space_group": "Pmma", "property": "magnetic moments under pressure", "method": {"name": "r²SCAN, from cells of slightly less and more volume with the shape and atoms relaxed, at 0 K", "program": "dft", "known_error": "In our tests of r²SCAN on three strongly magnetic metals, the net moment's fall with pressure was within 12% of the measured one in two of them, but three times too small in YFe₂, and in 29 crystals whose d ln m/d ln V was 1 or more, another meta-GGA found no magnetic order in half, and typically differed by a factor of two in the rest."}, "notes": ["The remaining notes are on the crystal's structure and ground state.", "r²SCAN can give a metal moments that are too large, or that the real one lacks, and can choose the wrong order."], "caution": "Some of these results are doubtful; see the notes after them.", "structure": {"cell": {"a": 5.735, "b": 6.698, "c": 7.168}, "sites": [["Ca", "2e", 0.25, 0, 0.1656], ["Ca", "2f", 0.25, 0.5, 0.1878], ["Fe", "4k", 0.25, 0.2831, 0.845], ["N", "4g", 0, 0.2547, 0], ["N", "4k", 0.25, 0.2388, 0.4351], ["N", "4k", 0.25, 0.2581, 0.5958]], "relaxed_in": "r²SCAN", "starting_structure": "a calculated one from the Alexandria database"}, "values": {"log_moment_slope_with_log_volume": 0.71, "hydrostatic_bulk_modulus_GPa": 69.7}, "ground_state": {"method": "r²SCAN", "program": "dft", "energy_above_hull_meV_per_atom": 88, "magnetic_order": "antiferromagnetic"}, "notes_on_the_results": {"notes": ["With 2% less and more volume (steps of 0.02 in ln V), and the shape and atoms relaxed, in the same magnetic order, the pressure changes by +1.45 and −1.34 GPa, which is a bulk modulus of 69.7 GPa. Each 1% of volume changes a by 0.34%, b by 0.55% and c by 0.11%.", "The integral of the spin density's size, which is 0.68 μB per atom, changes by −1.45% when squeezed and by +1.39% when stretched, so d ln m/d ln V is 0.71.", "Its elastic constants didn't settle whether the structure is mechanically stable, and these results are for it with its symmetry kept.", "The remaining notes are on the crystal's structure and ground state.", "The crystal's relaxation began in space group Pmma with 10 atoms in the primitive cell, and didn't keep that symmetry.", "Without a U, r²SCAN may turn an insulating nitride with moments into a metal: in our tests HSE06 opened a gap of over 0.3 eV in 12 of 40 such metals."]}, "run_times": {"this_property": ["r²SCAN relaxation in a fixed cell, 6 runs (40 atoms, 168 k-points, spin-polarised): from 33 s (1 step) to 2.3 min (6 steps) on 16 vCPUs, summing to 9.4 min."]}}